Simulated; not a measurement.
{"formula": "ThCuAsO", "space_group": "P4/nmm", "property": "Bader charges", "method": {"name": "r²SCAN, with Bader's analysis of the density", "program": "our DFT code", "known_error": "In our tests on over 100 crystals, our DFT code's and VASP's mean charges of an element differed by 0.01 e in the median, and by about 0.3 e at most, in perchlorates, where our DFT code's match a calculation with all the electrons."}, "notes": ["A Bader charge is not an oxidation state: in a salt it's usually smaller, and in an alloy it also counts how the atoms share the space.", "Our own script averages the atoms' charges, and gives any maximum of the density on a bond between two like atoms of a non-metal or metalloid to those atoms.", "Electrons between the atoms, as in an electride, count as an atom's unless the density has a maximum there.", "The values leave out spin–orbit coupling.", "The remaining notes are on the crystal's structure and ground state.", "r²SCAN puts Cu's and Ag's filled d levels too high, so such a compound's gap is typically 0.6 to 1.1 eV too narrow, and can close."], "structure": {"origin_choice": 2, "cell": {"a": 3.964, "c": 8.459}, "sites": [["Th", "2c", 0.25, 0.25, 0.3395], ["Cu", "2a", 0.75, 0.25, 0], ["As", "2c", 0.25, 0.25, 0.8241], ["O", "2b", 0.75, 0.25, 0.5]], "relaxed_in": "r²SCAN", "starting_structure": "a calculated one from the Open Quantum Materials Database"}, "values": {"mean_charges_e": {"Th": 2.41, "Cu": 0.14, "As": -1.17, "O": -1.38}, "mean_basin_volumes_Å3": {"Th": 18.9, "Cu": 13.1, "As": 22.7, "O": 11.8}}, "ground_state": {"method": "r²SCAN", "program": "our DFT code", "energy_above_hull_meV_per_atom": 0, "magnetic_order": "none"}, "run_times": {"this_property": ["Our DFT code, r²SCAN single point with Bader charges (8 atoms, 648 k-points): 20 s on 4 vCPUs (AMD EPYC)."]}}